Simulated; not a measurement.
{"series": "The hops that limit the travel of guests between the sites in orthorhombic Si2N2O, at the charge -2", "what_changes": "the guest", "about": "These values are gathered from the members' own records, and the series may have further members that aren't given here. A pair of members is compared in the methods that have both. The methods disagree on it if two put it in opposite orders, each by more than any stated margin, and it's otherwise too close to tell if one is within that margin. Signs are counted likewise. A percentage is null where the mean size is within the margin. Agreement between methods doesn't show that they're right.", "quantities": [{"quantity": "the migration volume, in Å³", "methods_and_checks": ["Plane-wave PAW DFT, from supercells' stresses, with each method on its own lattice. This kind missed its check against measurements. The main methods missed five measured migration volumes, all small, by 93% of their mean size on average. Only one was in a host with a gap, germanium, where r²SCAN has the right sign but over twice the size. No saddle's anisotropy was checked. A migration volume can depend on the supercell's size, mostly in oxides and Ge. In r²SCAN a larger supercell changed 13 of 77 migration volumes by over 10% and 0.5 Å³, with a median of 19% among those. Ten of them were among the 32 in oxides, and two among the five in Ge."], "members": [{"member": "an interstitial C", "note": "In its lowest form the added C has taken a site of N, and the atom between the sites is the N that it ousted."}, {"member": "an interstitial S", "PBEsol": 0.0}]}]}